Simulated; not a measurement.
{"formula": "CsBe2(BO3)F2", "space_group": "R32", "property": "band gap", "method": {"name": "HSE06, without phonons or spin–orbit coupling, but for the values that name the coupling", "program": "dft"}, "notes": ["HSE06's band edges were sought on its k-mesh, at points where the ground state's bands lie at or near their edges, and where its own levels pointed to a narrower gap. So a place that symmetry doesn't fix is usually taken from those bands, and is only rough.", "Coordinates of k are in the reciprocal axes of the conventional cell."], "structure": {"cell": {"a": 4.459, "c": 21.36}, "sites": [["Cs", "3a", 0, 0, 0], ["Be", "6c", 0, 0, 0.1925], ["B", "3b", 0, 0, 0.5], ["O", "9e", 0.3079, 0, 0.5], ["F", "6c", 0, 0, 0.2642]], "relaxed_in": "r²SCAN", "starting_structure": "a measured one from the Crystallography Open Database"}, "values": {"band_gap_eV": 7.82, "gap_type": "indirect, but nearly direct", "valence_top_at": "near k = (0, 0, 1.17)", "conduction_bottom_at": "Γ", "least_direct_gap_eV": 7.84, "least_direct_gap_at": "Γ", "band_gap_with_spin_orbit_eV": 7.82}, "measured": ["The measured optical gap is 8.23 eV, at an unstated temperature, taken here to be of the form with space group R32 (quoted by Kang and Lin, Light: Science & Applications, 2022).", "A measured optical gap includes the effect of vibrations, which usually narrow it, by as much as 1 eV in the widest gaps. The exciton's binding lowers it too, and only some calculations include that. It can lie above a calculated one where the gap is indirect or forbidden, or where it is read from a Tauc plot, which depends on the kind of transition that is assumed.", "Measured: optical gap 8.23 eV (UV absorption edge)."], "ground_state": {"method": "r²SCAN", "program": "dft", "energy_above_hull_meV_per_atom": 0, "band_gap_eV": 6.67, "magnetic_order": "none"}, "notes_on_the_results": {"notes": ["Spin–orbit coupling doesn't change the gap in r²SCAN on this structure, and so is taken not to change HSE06's."], "on_the_method": {"known_error": "In our tests on 19 crystals other than halides to which it gave over 6 eV, HSE06 missed the measured gap, mostly an edge of absorption, by 0.65 eV on average, and was usually too narrow."}}, "run_times": {"this_property": ["HSE06 single point with band energies (9 atoms, 49 k-points, bands at 4 k-points): 14 s on 16 vCPUs (AMD EPYC).", "r²SCAN+SOC single point with band energies (9 atoms, 108 k-points, with a search for the band edges over many further k-points): 7 s on 16 vCPUs (AMD EPYC).", "Together these used 5.6 vCPU-minutes.", "Of these, the runs added for a study of the band edges with spin–orbit coupling (methods run: r²SCAN+SOC) used 1.9 vCPU-minutes.", "A calculation may also rest on runs that weren't added for it."]}}